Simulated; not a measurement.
{"material": "amorphous SiO₂/largely crystalline HfO₂ with an oxide layer of 75% Al and 25% Ti", "family": "dipole layers between amorphous silica and largely crystalline hafnia", "design": {"dopant": "Al", "codopant": "Ti", "share": 25}, "added_cations_1e14_per_cm2": {"Al": 5.44, "Ti": 1.81}, "method": "Learned potentials made this structure. NEP89 quenched the two films, and PET-MAD relaxed them, and then, with every mass set to 25 u, melted the middle of the stack at 5000 K, held it at 3200 K for 4.5 ps, cooled it to 1400 K in 9 ps and then to 100 K, and relaxed it. r²SCAN at 500 eV (PAW, Γ point, dipole correction) then relaxed it for up to 12 steps, towards 0.12 eV/Å. Atoms tagged 0 stayed where the potentials put them, and those tagged 2 moved as one body. The undoped stacks' and crystalline oxides' values were calculated beforehand in the DFT code, with the same PAW files. A threshold shift is the vacuum step of a blank, which is the same stack with a layer of HfO₂, less this stack's.", "check_against_measurements": "This method missed its check: for six elements, differences between mean shifts were 0.32 V off, where 0.25 was allowed and predicting no change gives 0.44. That supports a large change's direction, and not its size. The other quantities are unchecked. Measured with Al alone, in other stacks: +40 mV for each 10¹⁴/cm² (Suarez-Segovia et al., IEEE Electron Device Letters), and +0.12 V for 0.56 nm of its oxide (Zheng et al., IEEE Transactions on Electron Devices, 2022). Measured with Ti alone, in other stacks: about +0.25 V for 1 nm of its oxide (Maeng et al., Applied Physics Letters 96, 082905, 2010).", "limits": "There is no silicon channel, gate metal or fixed charge, and the layer was put at the interface by hand. The potentials have no explicit long-range electrostatics. PET-MAD's energies favour large dipoles more than r²SCAN's do, so it probably exaggerates differences between layers. The slab's free faces can set its gap. The melt's height is fixed by an assumed volume for each oxide, which the added thickness mostly repeats.", "note": "This is one small glass. Its step scatters from glass to glass by 0.6 to 1.2 V, depending on the layer, so only the mean of many is a prediction. A state's shares are as the DFT code divides it among the atoms, and another division would give other shares.", "zero_of_the_shifts": "The blank only adds HfO₂ to HfO₂, which should shift nothing, yet its vacuum step lies 0.26 ± 0.05 V from that of the stack with no layer, for an unknown cause. So the zero of these shifts is unsure by about that much, and those from the blank were mostly more negative than the measured ones.", "threshold_shift_of_all_cells_V": {"mean": 0.167, "standard_error": 0.069, "cells": 128, "mean_from_the_stack_with_no_layer": 0.431}, "r2SCAN": {"vacuum_step_hafnia_less_silica_eV": -1.433, "slab_gap_eV": 2.905, "highest_filled_state_shares": {"O": 0.95, "Si": 0.0, "Hf": 0.04, "Al": 0.01, "Ti": 0.0}, "lowest_empty_state_shares": {"O": 0.22, "Si": 0.02, "Hf": 0.0, "Al": 0.0, "Ti": 0.75}, "threshold_shift_V": -0.211, "largest_force_left_eV_per_angstrom": 0.075, "dopants": {"Al": {"effective_coordination_number": 4.26, "oxygen_bond_angstrom": 1.803, "share_of_its_oxygens_on_Si": 0.25, "share_of_its_oxygens_on_Hf": 0.75}, "Ti": {"effective_coordination_number": 3.79, "oxygen_bond_angstrom": 1.86, "share_of_its_oxygens_on_Si": 0.44, "share_of_its_oxygens_on_Hf": 0.44}}, "Si_O_Si_bridges": 42, "oxygens_on_one_Si": 13, "O_O_bonds": 0}, "structure_from_the_learned_potentials": {"cell_angstrom": [10.5, 10.5, 28.0], "elements": "O Si Si O O Si Si O O Si O O Si O O O O O Si O O O O O O O O O Si O O Si O O O Si Si O O O Si O O O Si O O Si O O Si Si Si O Si O O O O Si O O Si Si Si O Si Si O O O O O O Hf O Hf Hf O O O O Hf Hf O Hf O O O O O O Hf Hf O O Hf Hf O O Hf O O Hf Hf O O O O Hf Hf O O Hf O O Hf O O O O O Hf O O Hf O Hf O Hf O O O O Hf O O O Hf O O O O Hf O O O Al Al Al Al O O Ti O O Ti O O O O Al O Al O", "tags": "011101000001011010001111010101010000000011110111101000111001010111011001112211222121221112221211221122122221111211211122121212111222221211221121111111111111111111111", "positions_angstrom": [[0.079, 10.281, 7.424], [7.649, 5.819, 10.2], [9.156, 5.701, 14.817], [1.201, 3.607, 9.568], [1.404, 2.57, 7.22], [6.863, 3.427, 8.864], [5.028, 10.358, 6.788], [2.867, 2.865, 5.11], [10.083, 4.404, 7.444], [9.795, 4.608, 5.832], [2.537, 8.238, 8.192], [8.101, 2.818, 9.744], [1.362, 2.436, 5.599], [9.483, 5.58, 13.217], [4.617, 0.868, 10.681], [9.0, 10.304, 5.265], [1.559, 2.487, 12.958], [5.268, 10.115, 8.367], [1.043, 3.939, 8.02], [8.203, 4.44, 5.481], [8.649, 9.163, 8.872], [3.592, 9.017, 13.207], [9.248, 4.177, 15.398], [0.599, 8.908, 9.897], [4.459, 1.349, 6.485], [0.57, 10.187, 12.222], [0.972, 0.906, 5.208], [4.319, 8.851, 10.558], [0.024, 10.211, 5.786], [1.757, 4.895, 11.639], [4.045, 9.175, 6.255], [4.702, 2.443, 10.998], [6.815, 3.069, 7.264], [0.403, 8.743, 5.265], [2.076, 5.134, 7.625], [9.358, 0.05, 8.476], [3.682, 5.298, 7.847], [0.218, 3.483, 5.072], [10.279, 6.094, 5.382], [7.656, 1.917, 5.145], [4.278, 8.202, 12.051], [8.928, 8.789, 11.442], [10.059, 6.73, 15.624], [3.129, 2.875, 10.94], [0.621, 7.326, 6.005], [3.793, 5.403, 9.496], [10.396, 2.888, 11.39], [5.211, 10.074, 9.985], [7.199, 7.353, 10.006], [2.228, 7.192, 5.795], [0.052, 8.914, 11.438], [4.264, 2.882, 5.956], [7.805, 0.562, 6.01], [8.265, 0.832, 7.555], [9.125, 2.044, 10.695], [7.156, 5.026, 8.892], [5.805, 7.852, 12.516], [6.435, 10.212, 6.006], [4.238, 3.925, 7.213], [2.756, 5.9, 10.639], [4.31, 6.599, 7.093], [1.462, 6.56, 9.887], [3.308, 7.849, 6.804], [1.568, 3.238, 11.206], [1.143, 7.806, 8.854], [9.817, 0.922, 9.737], [7.058, 3.302, 5.693], [7.859, 8.799, 10.228], [3.542, 6.742, 11.744], [5.545, 3.432, 5.076], [0.199, 7.421, 7.59], [6.961, 5.203, 11.523], [8.535, 3.648, 19.4], [2.104, 5.476, 17.186], [4.185, 3.781, 21.402], [0.303, 3.784, 22.877], [8.098, 9.065, 18.709], [5.159, 7.837, 17.619], [5.6, 5.536, 20.92], [3.07, 5.531, 21.114], [2.744, 0.28, 22.925], [9.494, 9.092, 17.287], [6.848, 2.03, 22.503], [1.977, 5.186, 19.16], [8.322, 5.532, 21.115], [6.849, 9.03, 22.503], [3.961, 1.81, 17.325], [8.76, 0.396, 19.273], [9.989, 5.388, 17.909], [7.994, 7.28, 22.927], [5.554, 3.784, 22.875], [5.597, 2.034, 20.917], [6.393, 6.147, 13.132], [1.6, 9.029, 22.504], [7.026, 1.885, 17.411], [3.537, 3.87, 19.365], [1.599, 5.53, 22.505], [4.186, 7.282, 21.404], [1.571, 4.563, 14.974], [3.838, 3.38, 14.802], [1.599, 2.03, 22.503], [0.303, 0.284, 22.876], [4.85, 6.029, 16.714], [9.436, 3.781, 21.403], [9.435, 7.283, 21.403], [0.302, 7.286, 22.879], [0.348, 2.035, 20.919], [4.405, 9.2, 16.239], [1.336, 0.491, 18.352], [0.122, 7.373, 17.479], [8.17, 5.521, 18.787], [3.072, 9.03, 21.115], [1.401, 7.201, 19.156], [0.444, 3.883, 16.702], [7.994, 0.28, 22.926], [1.179, 3.409, 18.572], [0.635, 0.161, 16.369], [6.403, 9.597, 17.793], [2.744, 7.278, 22.927], [3.071, 2.033, 21.114], [7.277, 4.709, 17.178], [8.321, 9.032, 21.115], [10.346, 1.223, 13.147], [2.745, 3.78, 22.928], [9.237, 7.36, 19.261], [9.435, 0.282, 21.402], [6.915, 7.175, 18.39], [5.43, 0.664, 16.754], [5.541, 1.069, 14.9], [4.184, 0.282, 21.402], [5.552, 0.285, 22.876], [0.35, 5.536, 20.92], [8.321, 2.032, 21.113], [5.552, 7.284, 22.878], [2.214, 9.147, 19.059], [0.349, 9.034, 20.919], [1.937, 10.18, 15.057], [3.647, 0.149, 19.37], [6.85, 5.53, 22.504], [5.6, 9.034, 20.92], [3.908, 7.77, 19.095], [1.332, 2.175, 15.927], [7.995, 3.78, 22.927], [2.757, 1.959, 18.814], [5.325, 2.781, 12.43], [9.815, 0.659, 14.896], [5.531, 3.053, 9.706], [6.154, 5.161, 15.817], [2.207, 2.947, 14.556], [3.17, 8.956, 14.91], [8.409, 2.02, 18.626], [8.641, 1.389, 12.084], [2.811, 7.173, 15.068], [10.493, 5.899, 11.771], [6.74, 9.91, 10.493], [7.541, 6.155, 14.839], [3.182, 5.559, 15.508], [9.281, 5.808, 10.451], [1.571, 8.757, 17.17], [5.014, 5.564, 14.326], [9.399, 2.508, 17.187], [5.324, 2.646, 14.184], [6.608, 3.547, 15.079], [7.885, 3.165, 16.335], [0.537, 7.538, 12.174]]}, "structure_after_r2SCAN": {"cell_angstrom": [10.5, 10.5, 28.0], "elements": "O Si Si O O Si Si O O Si O O Si O O O O O Si O O O O O O O O O Si O O Si O O O Si Si O O O Si O O O Si O O Si O O Si Si Si O Si O O O O Si O O Si Si Si O Si Si O O O O O O Hf O Hf Hf O O O O Hf Hf O Hf O O O O O O Hf Hf O O Hf Hf O O Hf O O Hf Hf O O O O Hf Hf O O Hf O O Hf O O O O O Hf O O Hf O Hf O Hf O O O O Hf O O O Hf O O O O Hf O O O Al Al Al Al O O Ti O O Ti O O O O Al O Al O", "tags": "011101000001011010001111010101010000000011110111101000111001010111011001112211222121221112221211221122122221111211211122121212111222221211221121111111111111111111111", "positions_angstrom": [[0.079, 10.281, 7.424], [7.611, 5.896, 10.079], [9.07, 5.753, 14.62], [1.15, 3.602, 9.562], [1.404, 2.57, 7.22], [6.861, 3.484, 8.832], [5.028, 10.358, 6.788], [2.867, 2.865, 5.11], [10.083, 4.404, 7.444], [9.795, 4.608, 5.832], [2.537, 8.238, 8.192], [8.102, 2.907, 9.72], [1.362, 2.436, 5.599], [9.346, 5.609, 13.016], [4.548, 0.914, 10.604], [9.0, 10.304, 5.265], [1.585, 2.46, 12.805], [5.268, 10.115, 8.367], [1.043, 3.939, 8.02], [8.203, 4.44, 5.481], [8.622, 9.182, 8.872], [3.557, 9.096, 13.13], [9.203, 4.232, 15.199], [0.561, 8.924, 9.874], [4.459, 1.349, 6.485], [0.493, 10.206, 12.179], [0.972, 0.906, 5.208], [4.287, 8.878, 10.516], [0.024, 10.211, 5.786], [1.737, 4.919, 11.609], [4.045, 9.175, 6.255], [4.679, 2.488, 10.902], [6.815, 3.069, 7.264], [0.403, 8.743, 5.265], [2.076, 5.134, 7.625], [9.358, 0.05, 8.476], [3.682, 5.298, 7.847], [0.218, 3.483, 5.072], [10.279, 6.094, 5.382], [7.656, 1.917, 5.145], [4.248, 8.245, 12.009], [8.872, 8.788, 11.423], [10.001, 6.789, 15.386], [3.13, 2.966, 10.86], [0.621, 7.326, 6.005], [3.789, 5.432, 9.491], [10.34, 2.968, 11.387], [5.179, 10.109, 9.973], [7.107, 7.42, 9.943], [2.228, 7.192, 5.795], [-0.006, 8.918, 11.412], [4.264, 2.882, 5.956], [7.805, 0.562, 6.01], [8.265, 0.832, 7.555], [9.106, 2.101, 10.663], [7.121, 5.089, 8.778], [5.78, 7.897, 12.463], [6.435, 10.212, 6.006], [4.238, 3.925, 7.213], [2.742, 5.916, 10.63], [4.31, 6.599, 7.093], [1.445, 6.574, 9.876], [3.308, 7.849, 6.804], [1.554, 3.254, 11.188], [1.135, 7.824, 8.846], [9.801, 0.971, 9.711], [7.058, 3.302, 5.693], [7.8, 8.844, 10.214], [3.526, 6.772, 11.728], [5.545, 3.432, 5.076], [0.199, 7.421, 7.59], [6.935, 5.229, 11.378], [8.522, 3.706, 19.172], [2.079, 5.512, 16.954], [4.154, 3.836, 21.16], [0.272, 3.839, 22.634], [8.059, 9.112, 18.499], [5.138, 7.882, 17.42], [5.569, 5.591, 20.677], [3.04, 5.586, 20.872], [2.714, 0.335, 22.683], [9.445, 9.145, 17.062], [6.817, 2.085, 22.26], [1.955, 5.242, 18.921], [8.291, 5.586, 20.872], [6.818, 9.085, 22.26], [3.899, 1.883, 17.092], [8.74, 0.442, 19.04], [9.963, 5.449, 17.677], [7.963, 7.335, 22.684], [5.523, 3.839, 22.632], [5.566, 2.089, 20.675], [6.326, 6.153, 12.98], [1.569, 9.084, 22.262], [6.981, 1.945, 17.234], [3.509, 3.924, 19.127], [1.568, 5.585, 22.263], [4.155, 7.336, 21.161], [1.562, 4.591, 14.741], [3.833, 3.358, 14.642], [1.568, 2.085, 22.26], [0.272, 0.339, 22.634], [4.819, 6.085, 16.524], [9.405, 3.836, 21.16], [9.404, 7.338, 21.16], [0.272, 7.341, 22.636], [0.318, 2.09, 20.677], [4.285, 9.28, 16.126], [1.302, 0.535, 18.152], [0.071, 7.432, 17.247], [8.139, 5.572, 18.563], [3.041, 9.085, 20.872], [1.37, 7.258, 18.907], [0.404, 3.938, 16.475], [7.964, 0.335, 22.683], [1.153, 3.464, 18.336], [0.521, 0.2, 16.211], [6.377, 9.632, 17.577], [2.713, 7.333, 22.685], [3.04, 2.088, 20.871], [7.242, 4.746, 16.982], [8.29, 9.087, 20.872], [10.301, 1.255, 13.101], [2.714, 3.835, 22.686], [9.213, 7.416, 19.022], [9.404, 0.337, 21.159], [6.887, 7.231, 18.199], [5.382, 0.707, 16.593], [5.55, 1.067, 14.745], [4.153, 0.337, 21.159], [5.522, 0.34, 22.633], [0.319, 5.591, 20.678], [8.29, 2.087, 20.87], [5.522, 7.339, 22.636], [2.194, 9.192, 18.817], [0.318, 9.089, 20.676], [1.804, 10.261, 14.852], [3.638, 0.197, 19.119], [6.819, 5.585, 22.262], [5.569, 9.089, 20.677], [3.881, 7.782, 18.884], [1.236, 2.213, 15.688], [7.964, 3.835, 22.685], [2.721, 2.018, 18.598], [5.358, 2.821, 12.304], [9.648, 0.675, 14.796], [5.518, 3.091, 9.627], [6.097, 5.181, 15.65], [2.21, 2.956, 14.391], [3.051, 9.037, 14.803], [8.375, 2.072, 18.424], [8.607, 1.413, 12.031], [2.738, 7.243, 14.906], [10.452, 5.911, 11.63], [6.703, 9.969, 10.507], [7.46, 6.2, 14.687], [3.136, 5.618, 15.279], [9.248, 5.924, 10.293], [1.511, 8.816, 16.936], [4.932, 5.578, 14.158], [9.366, 2.554, 16.984], [5.318, 2.64, 14.037], [6.578, 3.588, 14.894], [7.848, 3.197, 16.139], [0.486, 7.535, 12.127]]}, "run_times": ["melt and quench of 2 cells with the learned potential PET-MAD, 64 runs (165 atoms): 2,324 to 6,083 s each on 4 vCPUs (AMD EPYC, Intel Xeon).", "r²SCAN relaxation, 128 runs (165 atoms): 109 to 715 s each on 16 vCPUs (AMD EPYC, Intel Xeon).", "HSE06 single point, 4 runs (165 atoms): 461 to 932 s each on 16 vCPUs (AMD EPYC, Intel Xeon)."]}